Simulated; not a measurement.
{"formula": "LiB3O5", "space_group": "Pna2_1", "property": "the band gap in the modified Becke–Johnson potential, a semilocal stand-in for a hybrid", "method": {"name": "the mBJ potential, starting from the crystal as relaxed in r²SCAN", "program": "VASP 6.6.1", "run_in": "mBJ", "in_general": "Tran and Blaha's potential (2009) is made for gaps. It is self-consistent on the ground state's structure and magnetic order, without spin–orbit coupling. In our tests against measured gaps, it erred by 0.2 eV without bias for 29 common s–p semiconductors, where r²SCAN was 0.55 too low. mBJ averaged 0.7 too low for wide-gap insulators, 0.4 for empty d shells and 1.3 for copper(I). Open d shells can be far off. VASP gives the potential and its levels, and our own scripts find the band edges.", "caveats": ["The authors of mBJ fitted its two parameters to the measured band gaps of 23 solids, and this crystal may have been among them."]}, "values": {"band_gap_in_mBJ_in_eV": 9.26, "excess_of_the_least_direct_gap_over_the_band_gap_in_mBJ_in_eV": 0}, "structure": {"cell": {"a": 8.384, "b": 7.346, "c": 5.188}, "sites": [["Li", "4a", 0.0826, 0.0684, 0], ["B", "4a", 0.0093, 0.6647, 0.1367], ["B", "4a", 0.1576, 0.7486, 0.7589], ["B", "4a", 0.1949, 0.4422, 0.9405], ["O", "4a", 0.0589, 0.7986, 0.9628], ["O", "4a", 0.0853, 0.5032, 0.141], ["O", "4a", 0.1164, 0.2941, 0.7932], ["O", "4a", 0.1601, 0.8733, 0.5635], ["O", "4a", 0.2405, 0.5901, 0.7595]], "relaxed_in": "r²SCAN", "starting_structure": "a measured one from the Crystallography Open Database"}, "notes_on_the_results": {"notes": ["Band gap in mBJ, by VASP, on the structure that r²SCAN gave: 9.26 eV, direct, at Γ.", "The potential's strength c, which follows from the cell's mean of |∇ρ|/ρ, is 1.45. Becke and Johnson's own potential has c = 1.", "Band gap in r²SCAN itself, by our DFT code in the ground state: 7.16 eV, direct, at Γ."]}, "run_times": {"this_calculation": ["VASP, mBJ ground state and band-edge search (36 atoms, 45 k-points): 6.2 min on 16 vCPUs (AMD EPYC)."]}}